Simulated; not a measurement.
{"formula": "Mg2Sn3O8", "space_group": "C2/m", "property": "lattice thermal conductivity", "of": {"temperature_K": 300}, "method": {"name": "the phonons' Boltzmann equation with three-phonon, four-phonon and isotope scattering, and wave-like tunnelling between branches, on forces from r²SCAN", "program": "The DFT code, phono3py 4.13 and FourPhonon 1.3, with our own scripts for the force constants", "known_error": "In our test of r²SCAN near 300 K on 44 crystals that are bonded in three dimensions, it lay typically 13% above single crystals' measured values and 50% above polycrystals', and one in ten was off by a factor of 2."}, "notes": ["The conductivity is a mean over directions, for the perfect lattice as it is at 0 K, whether or not that survives to this temperature.", "The force constants were fitted to the forces in 108 randomly displaced supercells, with Born charges found by perturbation theory with r²SCAN.", "The strongest bonds set the cubic forces' share, which says little of a loosely held atom.", "The carriers' medians are weighted by the heat that each mode carries, and that of the free path needn't be the product of the other two. These medians follow whichever modes still carry the heat, so more scattering can raise them.", "The carriers' speed along a direction is only its part that way, and the figures that name no direction are of the mean.", "Branches are counted from the lowest at each wavevector.", "The phonons' mesh has 630 wavevectors, and a listed mode's share of the heat is that of all its equivalent wavevectors together. The modes nearest Γ also stand for the longer waves that the mesh misses, so their shares, and those of the lowest frequencies, depend on the mesh.", "Tunnelling between branches is in the conductivity, and is left out of the shares of the heat and of the medians.", "The crystal is taken as perfectly ordered, and any mixing of its elements on one kind of site, as in a solid solution, would usually lower the conductivity, and greatly if their masses differ widely.", "An element's sites are numbered in the order in which the structure lists them.", "Wavevectors q are in the reciprocal axes of the conventional cell.", "The values leave out spin–orbit coupling.", "The remaining notes are on the crystal's structure and ground state.", "The gap in r²SCAN is typically 20 to 30% too narrow, by our tests."], "values": {"conductivity_W_per_m_K": 13, "conductivity_by_axis_W_per_m_K": {"a": 8.6, "b": 12, "c": 17}, "isotopically_pure_conductivity_W_per_m_K": 13, "conductivity_in_100_nm_grains_W_per_m_K": 6.7, "conductivity_by_axis_within_one_100_nm_grain_W_per_m_K": {"a": 3.6, "b": 7.5, "c": 9.0}, "frequency_below_which_heat_is_carried_in_100_nm_grains_cm-1": {"50%": 86, "90%": 237}, "percent_of_heat_by_the_lowest_three_branches_in_100_nm_grains": 65, "lattice_thermal_diffusivity_mm2_per_s": 5.1, "isochoric_heat_capacity_MJ_per_m3_K": 2.5, "heat_carriers": {"median_free_path_nm": 77, "median_speed_km_per_s": 3.5, "median_lifetime_ps": 19, "percent_of_heat_capacity_that_carries_half_the_heat": 0.64}, "heat_carriers_along_the_best_direction": {"median_speed_km_per_s": 3.1, "median_lifetime_ps": 18, "percent_of_heat_capacity_that_carries_half_the_heat": 0.45}, "heat_carriers_along_the_worst_direction": {"median_speed_km_per_s": 2.7, "median_lifetime_ps": 49, "percent_of_heat_capacity_that_carries_half_the_heat": 0.13}, "frequency_below_which_heat_is_carried_cm-1": {"50%": 64, "90%": 164}, "percent_of_heat_by_frequency_cm-1": {"0 to 25": 7, "25 to 50": 27, "50 to 75": 28, "75 to 100": 13, "100 to 125": 8, "125 to 150": 4, "150 to 175": 4, "175 to 200": 2, "200 to 225": 1, "225 to 250": 1, "over 250": 5}, "percent_of_heat_by_branch": {"1": 21, "2": 34, "3": 25, "4": 2, "5": 3, "6": 6, "7 to 39": 8}, "modes_that_carry_the_most_heat": [{"branch": 3, "at": "q = (0, 0, 1/9)", "equivalent_wavevectors": 2, "frequency_cm-1": 49, "speed_km_per_s": 6.9, "lifetime_ps": 69, "percent_of_heat": 3.8}, {"branch": 1, "at": "q = (0, 0, 1/9)", "equivalent_wavevectors": 2, "frequency_cm-1": 23, "speed_km_per_s": 3.8, "lifetime_ps": 200, "percent_of_heat": 3.3}, {"branch": 2, "at": "q = (1/5, 0, 0)", "equivalent_wavevectors": 2, "frequency_cm-1": 18, "speed_km_per_s": 2.8, "lifetime_ps": 360, "percent_of_heat": 3.1}, {"branch": 3, "at": "q = (1/5, 0, 0)", "equivalent_wavevectors": 2, "frequency_cm-1": 39, "speed_km_per_s": 5.8, "lifetime_ps": 70, "percent_of_heat": 2.5}, {"branch": 3, "at": "q = (0, 1/7, 0)", "equivalent_wavevectors": 2, "frequency_cm-1": 57, "speed_km_per_s": 7.1, "lifetime_ps": 35, "percent_of_heat": 2.4}, {"branch": 1, "at": "q = (1/5, 1/7, 0)", "equivalent_wavevectors": 4, "frequency_cm-1": 33, "speed_km_per_s": 3.2, "lifetime_ps": 110, "percent_of_heat": 2.4}, {"branch": 2, "at": "q = (1/5, 0, −1/9)", "equivalent_wavevectors": 2, "frequency_cm-1": 28, "speed_km_per_s": 3.7, "lifetime_ps": 160, "percent_of_heat": 2.3}, {"branch": 3, "at": "q = (1/5, 0, −1/9)", "equivalent_wavevectors": 2, "frequency_cm-1": 54, "speed_km_per_s": 6.4, "lifetime_ps": 48, "percent_of_heat": 2.2}], "heat_capacity_weighted_anharmonic_linewidth_percent_of_frequency": 1.6, "cubic_forces_at_classical_thermal_displacements_percent_of_harmonic": 15, "four_phonon_percent_of_heat_carrying_phonons_scattering": 4, "tunnelling_percent_of_conductivity": 3}, "structure": {"cell": {"a": 10.017, "b": 6.127, "c": 5.353, "beta": 100.27}, "sites": [["Mg", "4i", 0.2951, 0, 0.9226], ["Sn", "2a", 0, 0, 0], ["Sn", "4h", 0, 0.2576, 0.5], ["O", "4i", 0.1046, 0, 0.364], ["O", "4i", 0.3946, 0, 0.6333], ["O", "8j", 0.124, 0.2271, 0.8625]], "relaxed_in": "r²SCAN", "starting_structure": "a calculated one from the Materials Project"}, "ground_state": {"method": "r²SCAN", "program": "dft", "energy_above_hull_meV_per_atom": 90, "magnetic_order": "none"}, "notes_on_the_results": {"notes": ["The conductivity would be 5% higher without four-phonon scattering, and unchanged in the relaxation-time approximation.", "Our own correction for the longest sound waves, which phono3py's mesh samples poorly, gives 15% of the conductivity.", "The grains' walls are taken to scatter every phonon. The conductivity in grains includes 0.36 W/(m K) of tunnelling, which was calculated again with the walls' scattering added to the modes' widths. The values by axis within one grain include tunnelling.", "By the fitted force constants, the lowest optical mode at Γ is 121 cm⁻¹, moving the atoms mostly along a, with 91% of its kinetic energy on Sn (91% on Sn2); and the lowest mode of the waves that double the cell, at the zone-boundary point q = (1, 0, 0), is 46 cm⁻¹, moving the atoms mostly along b, with 76% of its kinetic energy on Sn (52% on Sn2 and 24% on Sn1) and 22% on O. A mode can be low because its atoms are heavy, so these shares needn't show which atom is held most loosely.", "A separate calculation of its harmonic spectrum, by frozen waves, found no imaginary mode at its own wavevectors.", "The remaining notes are on the crystal's structure and ground state.", "Another structure of this formula, one from the Materials Project in space group P6_3mc, lies 24 meV per atom below the crystal."]}, "run_times": {"this_property": ["Drawing of randomly displaced supercells: 2 s on 4 vCPUs (AMD EPYC).", "r²SCAN single point, 60 runs: from 8 s (39 atoms, 4 k-points) to 28 s (52 atoms, 2×2×2 k-mesh) on 4 vCPUs (AMD EPYC), summing to 18 min.", "r²SCAN single point, 52 runs: from 6 s (65 atoms, 6 k-points) to 16 s (65 atoms, 12 k-points) on 16 vCPUs (AMD EPYC), summing to 9.4 min.", "r²SCAN DFPT permittivity and Born charges with their ground state (13 atoms, 60 k-points, further k-points of its own for the field's response): 15 s on 16 vCPUs (AMD EPYC).", "phono3py and FourPhonon, phonon Boltzmann transport with three-phonon scattering and randomly sampled four-phonon processes, after a fit of force constants to given forces (13 atoms, 630 three-phonon q-points): 11 min on 16 vCPUs (AMD EPYC).", "Together these used 6.9 vCPU-hours."]}}